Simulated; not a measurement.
{"formula": "FeCO3", "space_group": "R-3c", "property": "relaxed structure and ground state", "method": {"name": "PBE+D3", "program": "dft", "in_general": "The crystal is relaxed with density functional theory in a plane-wave PAW code, using PBE+D3, with spin. That is PBE, a GGA functional, with the D3(BJ) correction for dispersion forces. DFT starts from a learned potential's guess (PET-MAD or PET-OMat) where that lies near the starting structure, and from the starting structure too where the guess goes far. A few collinear magnetic orders are tried wherever a moment survives, and the relaxation keeps the starting symmetry unless such an order lowers it. All this is at 0 K, for perfectly ordered crystals, without zero-point energy, spin–orbit coupling or a Hubbard U."}, "caution": "Some of these results are doubtful; see the notes after them.", "values": {"volume_Å3_per_atom": 9.69, "density_g_per_cm3": 3.97, "formation_energy_eV_per_atom": -1.233, "band_gap_eV": 0.29, "least_direct_gap_eV": 0.33, "magnetic_order": "antiferromagnetic", "net_spin_moment_μB_per_formula_unit": 0.0, "largest_atomic_spin_moment_μB": 3.36}, "structure": {"cell": {"a": 4.694, "c": 15.231}, "sites": [["Fe", "6b", 0, 0, 0], ["C", "6a", 0, 0, 0.25], ["O", "18e", 0.2757, 0, 0.25]], "relaxed_in": "PBE+D3", "starting_structure": "a measured one from the Crystallography Open Database", "before_relaxation": {"space_group": "R-3c", "cell": {"a": 4.687, "c": 15.383}, "sites": [["Fe", "6b", 0, 0, 0], ["C", "6a", 0, 0, 0.25], ["O", "18e", 0.2743, 0, 0.25]]}}, "measured": ["Measured at an unlisted temperature: a = 4.687 Å and c = 15.383 Å (Elliot, Acta Crystallographica B, 2010; COD 2104746). The relaxed volume is 0.7% smaller. In the measured cell, the relaxed fractional coordinates put every atom within 0.01 Å of its measured place."], "notes_on_the_results": {"notes": ["Relaxed FeCO₃: space group R-3c, 10 atoms in the primitive cell, 9.69 Å³ per atom, 3.97 g/cm³", "Neighbours: Fe has 6 O at 2.13 Å [FeO₆ octahedron]. C has 3 O at 1.29 Å. O has 1 C at 1.29 Å and 2 Fe at 2.13 Å. The shortest Fe–Fe distance is 3.71 Å.", "Formation energy: −1.233 eV per atom, from ferromagnetic bcc Fe (space group Im-3m), graphite (space group P6_3/mmc) and O₂ molecules.", "D3's coefficients for Fe aren't steady in this crystal. As its lengths go from 85% to 102%, their change moves D3's energy by 59 meV per atom, by the program s-dftd3. In our tests of HSE06+D3, crystals in which it moved by over 8 meV per atom typically came out 2% larger in volume than in r²SCAN+rVV10, and others 3% smaller. So this cell and its energy may be false.", "Magnetism: antiferromagnetic, with no net moment. Spins are opposed in 1/3 of the Fe–Fe pairs at 3.71 Å and in 2/3 at 4.69 Å. The spins form alternating (012) layers, 3.6 Å apart. The moments within atomic spheres, whose radii are about 0.4 of each atom's shortest bond and so grow with it, are Fe ±3.36; O ±0.04 and 0.00 μB.", "This is the lowest state found from 11 collinear starts. On the structure to which parallel spins first relaxed, rougher runs with fewer k-points give the states these energies in meV per Fe, by the share of Fe–Fe pairs that are opposed: this order (1/3 at 3.70 Å and 2/3 at 4.72 Å), −47; 2/3 at 3.70 Å and 2/3 at 4.72 Å, −36; half at 3.70 Å and 2/3 at 4.72 Å, −32; parallel, 0; all at 3.70 Å and none at 4.72 Å, +24. With each relaxed and with the full k-points, this state lies 11.5 meV per Fe below parallel spins. The list leaves out further states, from +10.7 up.", "Parallel spins gain 39 meV per Fe on leaving the crystal's symmetry, under which the electrons share a degenerate level's orbitals equally. That comes from filling some of those orbitals rather than others, together with the distortion, and mostly from the filling if the atoms hardly move. The comparison of the orders allows for it.", "This order strains the crystal by up to 0.4% and shifts atoms by up to 0.02 Å, which is averaged out in the structure above. Before that averaging, half of Fe has 6 O (2 at 2.12, 2 at 2.13 and 2 at 2.16 Å) and half has 6 O (2 at 2.12, 2 at 2.13 and 2 at 2.14 Å).", "The list is from before parallel spins gained 39 meV per Fe, so its differences hold much of that gain, and aren't couplings of the spins.", "Band gap (PBE+D3): 0.29 eV, indirect. The least direct gap is 0.33 eV. That is in the zone of the magnetic cell, which is twice as large as the crystal's primitive cell and folds its bands."], "on_the_method": {"caveats": ["D3's coefficients for Fe aren't steady in this crystal. As its lengths go from 85% to 102%, their change moves D3's energy by 59 meV per atom, by the program s-dftd3. In our tests of HSE06+D3, crystals in which it moved by over 8 meV per atom typically came out 2% larger in volume than in r²SCAN+rVV10, and others 3% smaller. So this cell and its energy may be false.", "D3's coefficients change steeply with this crystal's size, which may have given it a false cell, energy, modulus or magnetic order."]}}, "run_times": {"this_calculation": ["PBE+D3 single point, 16 runs: from 2 s (10 atoms, 200 k-points, light settings) to 2.9 min (20 atoms, 100 k-points, spin-polarised, light settings) on 4 vCPUs, summing to 6.9 min.", "PBE+D3 single point, 5 runs (spin-polarised): from 11 s (20 atoms, 100 k-points, light settings) to 55 s (20 atoms, 200 k-points) on 16 vCPUs, summing to 2.1 min.", "PBE+D3 relaxation, 11 runs (spin-polarised): from 11 s (10 atoms, 432 k-points, 5 steps) to 12 min (10 atoms, 972 k-points, 8 steps) on 16 vCPUs, summing to 31 min.", "PBE+D3 single point with band energies, 2 runs (20 atoms, 200 k-points, spin-polarised): 37 s (bands at 59 k-points) and 38 s (bands at 194 k-points) on 16 vCPUs (AMD EPYC).", "s-dftd3, D3 dispersion energies at several volumes (10 atoms): 1 s on 4 vCPUs (Intel Xeon).", "Together these used 9.6 vCPU-hours."]}}